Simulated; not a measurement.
{"formula": "Na2UF8", "space_group": "I4/mmm", "property": "effective masses", "method": {"name": "r²SCAN without spin–orbit coupling or phonons, as the bare bands' conductivity masses, averaged over each edge's carriers at 300 K", "program": "The DFT code and BoltzTraP2 26.3.1"}, "notes": ["A carrier's mass is the harmonic mean over directions.", "The distance to the next band is the least at one k-point, among the states within 0.1 eV of the edge.", "A density-of-states mass gives the effective density of states at 300 K, and can lie under the conductivity mass where a band isn't parabolic.", "Values are capped at 50 mₑ. A heavier mass is only rough, and the interpolation's noise can make it far too light.", "In reality an actinide's 5f bands are much changed by spin–orbit coupling and by correlation, which are left out, so the figures for any edge that is made of them are only a rough guide.", "Coordinates of k are in the reciprocal axes of the conventional cell.", "The remaining notes are on the crystal's structure and ground state.", "In our tests against measurement, r²SCAN bound uranium's fluorides and chlorides too strongly, by 0.06 to 0.24 eV per atom, and most at its highest valences.", "Where empty 5f levels set the gap, that in r²SCAN can be far narrower than a hybrid functional's, and we haven't tested it against measurement.", "With spin–orbit coupling a gap in r²SCAN is usually too narrow, so it needn't be nearer the real one than the gap without."], "caution": "Some of these results are doubtful; see the notes after them.", "structure": {"cell": {"a": 5.497, "c": 10.466}, "sites": [["Na", "4d", 0, 0.5, 0.25], ["U", "2a", 0, 0, 0], ["F", "16m", 0.2215, 0.2215, 0.1182]], "relaxed_in": "r²SCAN", "starting_structure": "a calculated one from the Materials Project"}, "values": {"electron_mass_mₑ": "over 50", "electron_masses_by_direction_mₑ": {"in the ab plane": "over 50", "along c": "over 50"}, "electron_density_of_states_mass_mₑ": 37, "effective_density_of_conduction_states_at_300_K_per_cm3": 5.7e+21, "conduction_bottom_at": "Γ", "distance_to_the_next_conduction_band_eV": 0.0, "hole_mass_mₑ": 5.3, "hole_masses_by_direction_mₑ": {"in the ab plane": 7.8, "along c": 3.2}, "hole_density_of_states_mass_mₑ": 5.1, "effective_density_of_valence_states_at_300_K_per_cm3": 2.9e+20, "valence_top_at": "Γ", "distance_to_the_next_valence_band_eV": 0.08}, "ground_state": {"method": "r²SCAN", "program": "dft", "energy_above_hull_meV_per_atom": 0, "magnetic_order": "none"}, "notes_on_the_results": {"notes": ["Electrons, whose edge lies at Γ: 69 mₑ in the ab plane and 55 along c, with a harmonic mean of 64. Their density-of-states mass, with all bands and valleys, is 37.1 mₑ. At the edge's own wavevector, the next band lies 0.07 eV higher. Among the states within 0.1 eV of the edge, that vertical distance falls to zero.", "With spin–orbit coupling the conduction bottom is at the zone-boundary point k = (0.5, 0, 0.5), so the electrons' masses may differ from these."], "on_the_method": {"known_error": "We have no test on bands as narrow as its electrons' and holes', whose masses depend strongly on the functional, and whose real carriers often hop as small polarons."}}, "run_times": {"this_property": ["r²SCAN single point with band energies, 2 runs (11 atoms, 75 k-points): 7 s (bands at 46 k-points) and 10 s (bands at 93 k-points) on 4 vCPUs (AMD EPYC).", "r²SCAN single point with band energies, 2 runs (11 atoms, 75 k-points, bands at 320 k-points): 8 s each on 16 vCPUs (AMD EPYC).", "BoltzTraP2, band interpolation and Boltzmann transport (11 atoms, 11 bands, 111 irreducible k-points): 7 s on 4 vCPUs (AMD EPYC).", "Together these used 5.9 vCPU-minutes."]}}